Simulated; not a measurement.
{"formula": "BeSiN2", "space_group": "Pna2_1", "property": "relaxed structure and ground state", "method": {"name": "BEEF-vdW", "program": "VASP 6.6.1", "in_general": "The crystal is relaxed with density functional theory in VASP, a plane-wave PAW code, using BEEF-vdW, a nonlocal van der Waals functional that was trained on molecules, solids and surfaces, with spin. DFT starts from a learned potential's guess (PET-MAD or PET-OMat) where that lies near the starting structure, and from the starting structure too where the guess goes far. A few collinear magnetic orders are tried wherever a moment survives, and the relaxation keeps the starting symmetry unless such an order lowers it. All this is at 0 K, for perfectly ordered crystals, without zero-point energy, spin–orbit coupling or a Hubbard U. VASP gives the energies, forces and stresses, and our own optimiser moves the atoms and the cell, with the stress corrected for the finite cutoff."}, "structure": {"cell": {"a": 4.998, "b": 5.777, "c": 4.703}, "sites": [["Be", "4a", 0.0832, 0.1256, 0], ["Si", "4a", 0.0848, 0.6251, -0.0005], ["N", "4a", 0.0849, 0.1281, 0.3794], ["N", "4a", 0.0789, 0.6221, 0.3737]], "relaxed_in": "BEEF-vdW", "starting_structure": "a measured one from the Crystallography Open Database", "before_relaxation": {"space_group": "Pna2_1", "cell": {"a": 4.977, "b": 5.747, "c": 4.674}, "sites": [["Be", "4a", 0.083, 0.125, 0], ["Si", "4a", 0.083, 0.625, 0], ["N", "4a", 0.083, 0.125, 0.376], ["N", "4a", 0.083, 0.625, 0.376]]}}, "values": {"volume_Å3_per_atom": 8.49, "density_g_per_cm3": 3.18, "formation_energy_eV_per_atom": -1.168, "band_gap_eV": 5.48, "least_direct_gap_eV": 5.63, "magnetic_order": "none"}, "measured": ["Measured at an unlisted temperature: a = 4.977 Å, b = 5.747 Å and c = 4.674 Å (Eckerlin, Zeitschrift für anorganische und allgemeine Chemie 353, 225, 1967; COD 1535904). The relaxed volume is 1.6% larger. In the measured cell, the relaxed fractional coordinates put every atom within 0.03 Å of its measured place."], "notes_on_the_results": {"notes": ["Relaxed BeSiN₂: space group Pna2_1, 16 atoms in the primitive cell, 8.49 Å³ per atom, 3.18 g/cm³", "Neighbours: Be has 4 N (1 at 1.77, 2 at 1.78 and 1 at 1.79 Å) [BeN₄ tetrahedron]. Si has 4 N (1 at 1.74, 2 at 1.75 and 1 at 1.76 Å) [SiN₄ tetrahedron]. N1 has 2 Si at 1.74 and 1.75 Å and 2 Be at 1.78 Å. N2 has 2 Si at 1.75 and 1.76 Å and 2 Be at 1.77 and 1.79 Å. The shortest Be–Si distance is 2.88 Å, Be–Be 2.88 Å and Si–Si 2.89 Å.", "Formation energy: −1.168 eV per atom, from hcp Be (space group P6_3/mmc), Si (space group Fd-3m) and N₂ molecules.", "Magnetism: no moments survive from a start with parallel spins.", "Band gap (BEEF-vdW): 5.48 eV, indirect, from Γ to a point near k = (0, 0.35, 0). The least direct gap is 5.63 eV, at a point near k = (0, 0.28, 0). Here k is in the reciprocal axes of the conventional cell."]}, "run_times": {"this_calculation": ["VASP, BEEF-vdW single point, 2 runs (16 atoms): 28 s (150 k-points) and 33 s (36 k-points, spin-polarised, light settings) on 32 vCPUs (AMD EPYC).", "The learned potential PET-OMat, finite-difference Hessian to precondition DFT's relaxation (16 atoms): 17 s on 4 vCPUs (AMD EPYC).", "VASP, BEEF-vdW relaxation (16 atoms, 36 k-points, 4 steps): 68 s on 32 vCPUs (AMD EPYC).", "VASP, BEEF-vdW single point with band energies (16 atoms, 72 k-points, bands at 133 k-points): 73 s on 32 vCPUs (AMD EPYC).", "Together these used 1.8 vCPU-hours."]}}